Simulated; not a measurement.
{"formula": "HfTiS4", "space_group": "P2/m", "property": "infrared spectrum", "method": {"name": "r²SCAN+rVV10, from the harmonic vibrations at Γ and the Born charges, with the response to a field in r²SCAN", "program": "dft", "known_error": "In our tests of r²SCAN on 200 measured infrared and Raman lines of 41 crystals, half of the frequencies were within 1.6% and nine in ten within 7%, soft ones worst, but no intensity was compared with a measurement."}, "notes": ["By symmetry, the optical modes are 4Ag + 2Bg, seen in Raman spectra alone; and 3Au + 6Bu, seen in infrared spectra alone.", "Only a few kinds of bond are examined in naming a mode's motion, so it may also stretch others.", "The lines are at their harmonic, transverse frequencies. Stability away from Γ wasn't calculated. Intensities are areas, averaged over directions and for a mole of the formula as it's written. A relative one has the largest as 100, and is null where symmetry forbids the line. Brackets give the direction of the field that is absorbed. Only the main shares of the kinetic energy are given.", "The values leave out spin–orbit coupling."], "caution": "Some of these results are doubtful; see the notes after them.", "structure": {"cell": {"a": 6.107, "b": 3.527, "c": 5.803, "beta": 90.07}, "sites": [["Hf", "1a", 0, 0, 0], ["Ti", "1e", 0.5, 0.5, 0], ["S", "2m", 0.344, 0, 0.2415], ["S", "2n", 0.1769, 0.5, 0.7517]], "relaxed_in": "r²SCAN+rVV10", "starting_structure": "a calculated one from the Alexandria database"}, "values": {"infrared_active_lines": 9, "strongest_line_cm-1": 131, "its_intensity_km_per_mol": 1947, "total_intensity_km_per_mol": 6337, "highest_polar_longitudinal_frequency_cm-1": 364, "lines": [{"frequency_cm-1": 46, "symmetry": "Au (∥ b)", "relative_intensity": 94, "raman_active": false, "kinetic_energy": "Ti 82%", "motion": "stretches Ti–S"}, {"frequency_cm-1": 76, "symmetry": "Bu (⊥ b)", "relative_intensity": 4, "raman_active": false, "kinetic_energy": "Ti 46%, Hf 35%, S 19%"}, {"frequency_cm-1": 123, "symmetry": "Au (∥ b)", "relative_intensity": 57, "raman_active": false, "kinetic_energy": "S 59%, Hf 40%"}, {"frequency_cm-1": 131, "symmetry": "Bu (⊥ b)", "relative_intensity": 100, "raman_active": false, "kinetic_energy": "S 63%, Hf 35%"}, {"frequency_cm-1": 205, "symmetry": "Bu (⊥ b)", "relative_intensity": 35, "raman_active": false, "kinetic_energy": "S 50%, Ti 46%"}, {"frequency_cm-1": 217, "symmetry": "Au (∥ b)", "relative_intensity": 16, "raman_active": false, "kinetic_energy": "S 93%", "motion": "stretches Hf–S"}, {"frequency_cm-1": 230, "symmetry": "Bg", "relative_intensity": null, "raman_active": true, "kinetic_energy": "S 100%", "motion": "stretches Ti–S"}, {"frequency_cm-1": 249, "symmetry": "Ag", "relative_intensity": null, "raman_active": true, "kinetic_energy": "S 100%", "motion": "stretches Ti–S"}, {"frequency_cm-1": 269, "symmetry": "Bg", "relative_intensity": null, "raman_active": true, "kinetic_energy": "S 100%", "motion": "stretches Hf–S"}, {"frequency_cm-1": 282, "symmetry": "Bu (⊥ b)", "relative_intensity": 4, "raman_active": false, "kinetic_energy": "S 85%", "motion": "stretches Hf–S"}, {"frequency_cm-1": 291, "symmetry": "Ag", "relative_intensity": null, "raman_active": true, "kinetic_energy": "S 100%", "motion": "stretches Hf–S"}, {"frequency_cm-1": 325, "symmetry": "Ag", "relative_intensity": null, "raman_active": true, "kinetic_energy": "S 100%", "motion": "stretches Ti–S"}, {"frequency_cm-1": 335, "symmetry": "Bu (⊥ b)", "relative_intensity": 5, "raman_active": false, "kinetic_energy": "S 61%, Ti 24%", "motion": "stretches Hf–S and Ti–S"}, {"frequency_cm-1": 345, "symmetry": "Bu (⊥ b)", "relative_intensity": 10, "raman_active": false, "kinetic_energy": "S 50%, Ti 42%", "motion": "stretches Ti–S"}, {"frequency_cm-1": 350, "symmetry": "Ag", "relative_intensity": null, "raman_active": true, "kinetic_energy": "S 100%", "motion": "stretches Hf–S"}]}, "ground_state": {"method": "r²SCAN+rVV10", "program": "dft", "energy_above_hull_meV_per_atom": 18, "magnetic_order": "none"}, "notes_on_the_results": {"notes": ["The second strongest line, at 46 cm⁻¹, is 94% as strong as the strongest, so a small error could make them change places.", "The Born charges, as means over directions and each element's atoms, are 5.15 for Hf, 5.78 for Ti and −2.73 for S. A line's dipole needn't follow from the mean Born charges, since their principal values run from 1.64 to 7.64 for Hf, from 2.20 to 8.34 for Ti and from −4.15 to −0.97 for S.", "The remaining notes are on the crystal's structure and ground state.", "At its size, the gap in r²SCAN+rVV10 is typically 20 to 40% too narrow, by our tests, and can be under half the real one."]}, "run_times": {"this_property": ["r²SCAN+rVV10 finite-difference Γ-point phonons with their ground state, 2 runs (6 atoms): 55 s (288 k-points) and 4.3 min (1,176 k-points) on 16 vCPUs (Intel Xeon).", "r²SCAN DFPT permittivity and Born charges with their ground state (6 atoms, 288 k-points, 1,440-point k-mesh for the density and further k-points of its own for the field's response): 90 s on 16 vCPUs (Intel Xeon).", "Together these used 1.8 vCPU-hours."]}}